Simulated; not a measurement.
{"formula": "Co10SnB3", "space_group": "Fm-3m", "property": "relaxed structure and formation energy", "method": {"name": "r²SCAN", "program": "dft", "known_error": "On magnetic metals in our tests, it missed measured formation enthalpies by 0.08 eV per atom and volumes by 2% on average. Its competing phases and elements may have used any of our builds. Put on one zero, their energies agreed within 0.13 meV per atom in nine of ten, but about one magnetic run in fifty ended in another state."}, "notes": ["A learned potential took the relaxation's first steps, and DFT finished it. No distortion of lower symmetry was looked for, except any that an order of spins or orbitals brings, so the crystal may be unstable against one.", "The values with spin–orbit coupling rest on a further run, with no atom moved and the spins started along c. All the others leave it out.", "The hull is built from a list of measured and predicted phases of these elements, in the same method. Most of those were relaxed by a learned potential and then loosely by DFT, which in a few left the potential's cell as it was.", "In our tests the cohesive energies of 22 transition metals missed by 0.4 eV per atom on average, and a compound carries its elements' errors in proportion.", "The states at the Fermi level are averaged over about 0.1 eV.", "A label such as Co1 counts that element's sites, in the structure's order.", "Our list of phases has no other structure of this formula, so none was compared.", "r²SCAN puts the magnetic metals Cr, Fe and Co too low in energy beside many of their compounds, so one that has been made can seem unstable, most of all where that element is among its competing phases. In our tests, the formation energies of CoSb, Co₂P, Zr₂Co, HfCo₂, FeGe, FeSi and Cr₃Si lay about 0.1 to 0.2 eV per atom above measured ones, but those of Pt's alloys with Cr or Fe (CrPt₃, FePt, FePt₃ and Fe₃Pt) lay about as far below. r²SCAN puts grey tin, the reference for Sn, about 0.1 eV per atom too far below white tin, the metal (against the real difference in Mehl et al., arXiv:2010.07168). So a metal's formation energy can be about 0.1 eV too high for each Sn atom, as our fit to measured intermetallics also finds, with a wide scatter. That changes its energy above the hull only where elemental Sn is a competing phase.", "r²SCAN can give a metal moments that are too large, or that the real one lacks, and can choose the wrong order."], "structure": {"cell": {"a": 10.462}, "sites": [["Co", "32f", 0.3853, 0.3853, 0.3853], ["Co", "48h", 0, 0.1685, 0.1685], ["Sn", "8c", 0.25, 0.25, 0.25], ["B", "24e", 0.276, 0, 0]], "relaxed_in": "r²SCAN", "before_relaxation": {"source": "a calculated one from the Alexandria database", "space_group": "Fm-3m", "cell": {"a": 10.53}, "sites": [["Co", "32f", 0.3853, 0.3853, 0.3853], ["Co", "48h", 0, 0.1664, 0.1664], ["Sn", "8c", 0.25, 0.25, 0.25], ["B", "24e", 0.2759, 0, 0]]}}, "values": {"formation_energy_eV_per_atom": -0.042, "energy_above_hull_meV_per_atom": 81, "cohesive_energy_eV_per_atom": 4.98, "band_gap_eV": 0.0, "states_at_fermi_level_per_eV_per_atom": 0.95, "unenhanced_sommerfeld_coefficient_mJ_per_K2_per_mol_of_atoms": 2.25, "density_g_per_cm3": 8.59, "volume_Å3_per_atom": 10.22, "magnetic_order": "ferromagnetic", "kind_of_order_is_decided_in_this_method": true, "net_moment_μB_per_formula_unit": 11.38, "formation_energy_with_spin_orbit_eV_per_atom": -0.042, "band_gap_with_spin_orbit_eV": 0.0, "states_at_fermi_level_with_spin_orbit_per_eV_per_atom": 0.96, "dimensions_of_bonding": 3, "is_polar": false, "nearest_neighbours_Å": {"Co–B": 2.05, "Co–Sn": 2.45}, "neighbours": {"Co1": "3 B at 2.05 Å, 9 Co (3 at 2.40 and 6 at 2.63 Å) and 1 Sn at 2.45 Å", "Co2": "2 B at 2.09 Å (155° apart), 9 Co (1 at 2.41, 4 at 2.49 and 4 at 2.63 Å) and 2 Sn at 2.88 Å", "Sn": "16 Co (4 at 2.45 and 12 at 2.88 Å)", "B": "8 Co (4 at 2.05 and 4 at 2.09 Å) [BCo₈ square antiprism]"}, "lowest_mixture_of_other_formulas": [{"formula": "Co", "share_of_atoms": 0.5}, {"formula": "CoB", "space_group": "Pnma", "share_of_atoms": 0.429, "formation_energy_eV_per_atom": -0.287, "structure_is_from": "the Materials Project"}, {"formula": "Sn", "share_of_atoms": 0.071}], "energy_above_that_mixture_meV_per_atom": 81}, "notes_on_the_results": {"notes": ["The formation energy is relative to ferromagnetic fcc Co (lower in r²SCAN than its usual form), grey Sn and α-rhombohedral B."]}, "run_times": {"relaxation_and_ground_state": ["The learned potential PET-OMat, first guess at the structure, which DFT may not use (28 atoms): 9 s on 4 vCPUs (Intel Xeon).", "r²SCAN single point, 9 runs: from 11 s (28 atoms, 3×3×3 k-mesh, spin-polarised) to 5.4 min (56 atoms, 150 k-points, spin-polarised) on 4 vCPUs, summing to 16 min.", "r²SCAN relaxation (28 atoms, 5×5×5 k-mesh, spin-polarised, 6 steps): 4 s on one H100 GPU.", "r²SCAN relaxation (56 atoms, 64 k-points, spin-polarised, 6 steps): 1.7 min on 16 vCPUs (AMD EPYC).", "r²SCAN single point, with its SCF unconverged, 3 runs (28 atoms, 6×6×6 k-mesh, spin-polarised, light settings): 9.7 to 14 min each on 4 vCPUs (Intel Xeon), summing to 34 min.", "r²SCAN single point, 4 runs (28 atoms, 6×6×6 k-mesh, spin-polarised, light settings): 52 s to 1.7 min each on one H100 GPU, summing to 4.9 min.", "r²SCAN relaxation, with its SCF unconverged (28 atoms, 5×5×5 k-mesh, spin-polarised): 6.5 min on 16 vCPUs (AMD EPYC).", "r²SCAN relaxation (28 atoms, 5×5×5 k-mesh, spin-polarised, 6 steps): 2.1 h on 32 vCPUs (Intel Xeon).", "r²SCAN single point with band energies (28 atoms, 7×7×7 k-mesh, bands at 47 k-points, spin-polarised): 63 s on 4 vCPUs (Intel Xeon 6975P-C).", "r²SCAN single point with density of states (28 atoms, 4×4×4 k-mesh, 8×8×8 k-mesh for the density of states, spin-polarised): 30 s on 4 vCPUs (Intel Xeon 6975P-C).", "r²SCAN+SOC single point with density of states (28 atoms, 4×4×4 k-mesh, 8×8×8 k-mesh for the density of states): 40 min on 4 vCPUs (Intel Xeon Platinum 8488C).", "Together these used 76 vCPU-hours and 5.0 min of an H100."]}}